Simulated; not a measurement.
{"formula": "BaMgO2", "space_group": "Cmcm", "property": "point defect", "of": {"defect": "interstitial Ba"}, "method": {"name": "r²SCAN supercell at one k-point, searched from several starting structures in PBEsol, relaxed in VASP, given its energies by single points in our DFT code, corrected for its size, and set against HSE06's band edges", "program": "VASP 6.6.1 for the supercells' structures, with our DFT code for their energies, our DFT code for the band edges and the permittivity, and pydefect 0.10.1 for the correction", "known_error": "This sort of defect wasn't checked systematically, but donors' levels deeper than 0.1 eV were 0.4 eV from measured ones on average, and anion vacancies' 0.6 eV; formation energies were 0.5 eV off for Schottky and Frenkel pairs, nearly all in halides, and a like calculation of neutral oxygen vacancies was 0.8 eV off. All those tests but the oxygen vacancies' had VASP's energies for the supercells, and not our DFT code's. The cells weren't relaxed again in our DFT code, which would usually change the energies only slightly."}, "notes": ["Charges from +2 to 0 were calculated, in a supercell of 48 atoms whose images lie 10.0 Å apart. There, at one mean-value k-point, away from Γ, VASP relaxed eight defect structures with PBEsol, and then, with r²SCAN, the best at each charge that the defect held. A relaxation stops, often at its first step in the second functional, once it is predicted to gain under 4 meV more in the first or 8 meV in the second, and that gain is counted. One that runs out of steps may have up to 50 meV left. The size correction (after Kumagai and Oba) uses a static permittivity of 13 to 21 by axis.", "Only its likeliest places were calculated, so a lower one may have been missed. Only the nearest neighbours are listed, so longer bonds may be left out. HSE06 often makes so wide a gap too narrow, by a few tenths of an eV or, in the widest, by over 2 eV, so levels may lie further from one edge or both than is given, and one just inside the true gap may be missed. The edges' error also passes into the formation energies of charged states, and of those with a shallow or localised carrier.", "The remaining notes are on the crystal's structure and ground state.", "The gap in r²SCAN is typically 20 to 30% too narrow, by our tests."], "caution": "Some of these results are doubtful; see the notes after them.", "structure": {"cell": {"a": 3.484, "b": 12.075, "c": 5.985}, "sites": [["Ba", "4c", 0, 0.3717, 0.25], ["Mg", "4c", 0, 0.1039, 0.25], ["O", "4a", 0, 0, 0], ["O", "4c", 0, 0.6887, 0.25]], "relaxed_in": "r²SCAN", "starting_structure": "a calculated one from the Open Quantum Materials Database"}, "values": {"host_band_gap_eV": 4.68, "stable_charges": [2, 1], "further_charges_may_be_stable": true, "transition_levels": [{"charges": "+2/+1", "above_valence_band_eV": null, "below_conduction_band_eV": null}], "formation_energy_with_fermi_level_at_valence_band_top_eV": {"+2": -2.14, "+1": null}, "formation_energy_with_fermi_level_in_mid_gap_eV": 2.55, "growth_for_these_energies": {"favours_the_defect": "most", "chemical_potentials_from_elements_at_0_K_eV": {"Ba": -0.06}, "in_equilibrium_with": ["the phases into which the crystal would decompose, in its place", "solid BaO from the Materials Project", "solid Ba₂O from our own calculations"]}, "opposite_growth": {"chemical_potentials_from_elements_at_0_K_eV": {"Ba": -4.42}, "in_equilibrium_with": ["the phases into which the crystal would decompose, in its place", "O₂ gas at 1000 K and 1 bar", "solid BaO from the Materials Project"], "adds_to_formation_energy_eV": 4.36}, "unpaired_electrons": {"+2": 0, "+1": 1}}, "ground_state": {"method": "r²SCAN", "program": "our DFT code", "energy_above_hull_meV_per_atom": 72, "magnetic_order": "none"}, "notes_on_the_results": {"notes": ["Aligned by the mean electrostatic potential, HSE06's valence-band top lies 0.77 eV below r²SCAN's, and its conduction-band bottom 0.25 eV above r²SCAN's, whose gap is 3.66 eV with the supercell's settings. Unless it is said below, a deep level stays put while those edges move, so its depth changes by that edge's shift.", "The formation energies and levels are from single points in our DFT code with r²SCAN, at the same k-point, on the structures that VASP relaxed: the perfect cell's and the defect's at charges of +2, +1 and 0, and also as the trapped electron distorts it. The elements' energies are our DFT code's too, as the chemical potentials are. The structures, the spins, the orbitals that decide which states count, the band masses and the relaxation that follows a capture are VASP's. So are r²SCAN's own gap and band edges above.", "It isn't known whether the defect can turn negative.", "At a charge of +2, it has 3 O at 2.30 to 2.70 Å and 1 Mg at 2.79 Å, and one Mg atom has moved 1.6 Å away from it. At a charge of +1 the defect has the localised electron. 26% of its orbital is on one Ba, with 39% in all on three more Ba nearby. The first Ba's 6 bonds to O, of 2.53 to 2.83 Å, change by between −0.03 and +0.10 Å.", "At a charge of 0 it or the atoms near it can rearrange, but the best such structure that was found misses being stable by 0.56 eV where it comes nearest: it has 3 O at 2.30 to 2.66 Å and 1 Mg at 2.61 Å, and one O atom has moved 0.7 Å away from it.", "These energies put the crystal 72 meV per atom above its competing phases of other formulas, so it is taken as level with them, which narrows the chemical potentials' range or fixes them. From its element at 0 K, whatever else that would form, it costs 0.06 eV less.", "The following capture's numbers are only for information, and aren't settled, since the energy of one of its two charges isn't. At a charge of +1 the defect can capture a hole from the valence-band top, which frees 4.15 eV. The atoms then move, by 3.4 amu^½ Å in mass-weighted distance, and give 0.65 eV to phonons, so the emission peaks at 3.50 eV. Of that relaxation, 0.33 eV is the correction for the cell's size, mostly for the ions' polarisation beyond it. The motion and its forces are only those within the cell. By the forces that set off that motion, the phonons' mean energy is 44 meV, and so the Huang–Rhys factor is 15. That makes the band 0.40 eV wide at half its height in the cold, and 0.48 eV at 300 K. The two states' parabolas cross 4.7 eV up, which is the classical barrier to capture without light. Any error in HSE06's gap passes into these energies.", "These further numbers aren't settled. By r²SCAN's own states, at +2, +1 and 0, without the trapped one, the metastable (+1/0) lies 0.35 eV below the conduction-band bottom, and (+2/0) lies 0.00 eV below the conduction-band bottom.", "At a charge of +1 the electron is loosely trapped. In our tests such ones came out up to 1.1 eV deeper than in HSE06, so that charge's energy and levels aren't settled. Whether a charge more negative than +1 is stable isn't known, since that turns on an energy that this method can't give.", "These numbers aren't settled, and are only for information. With the Fermi level at the valence-band top, the formation energy came out at 2.01 eV at a charge of +1 and 6.67 eV or less at 0. A bound isn't a run's energy, but that of the next charge with a weakly bound carrier added. A localised carrier's energy is from an orbital of the distorted cell without it, and moves with its band edge from r²SCAN to HSE06. Counted from the valence-band top, the runs put the level (+2/+1) at 4.15 eV.", "O₂ is taken as no richer than at 1000 K and 1 bar, and all else is at 0 K. With the Fermi level less than 1.07 eV above the valence-band top its energy is below zero, so it would form until it had pushed the Fermi level back. No growth is in equilibrium with so unstable a crystal. Its own atoms' chemical potentials are on average 0.07 eV higher than those that are used, and one element's may be many times that, which would shift the formation energies, but not the levels.", "The remaining notes are on the crystal's structure and ground state.", "The crystal's relaxation began in space group Pnma with 16 atoms in the primitive cell, and ended within 0.03 Å of the higher symmetry of space group Cmcm.", "Another structure of this formula, one from the Materials Project in space group P3_121, lies 17 meV per atom below the crystal."]}, "run_times": {"this_property": ["Our DFT code, r²SCAN single point (8 atoms, 80 k-points): 7 s on 4 vCPUs (Intel Xeon).", "Our DFT code, HSE06 single point with band energies (8 atoms, 48 k-points, bands at 1 k-point): 15 s on 16 vCPUs (Intel Xeon).", "Our DFT code, r²SCAN single point with band energies (8 atoms, 162 k-points, bands at 4 k-points): 9 s on 4 vCPUs (Intel Xeon).", "Our DFT code, r²SCAN DFPT Γ-point phonons, permittivity and Born charges with their ground state (8 atoms, 80 k-points, further k-points of its own for the field's response): 12 s on 16 vCPUs (AMD EPYC).", "pydefect, finite-size charge corrections, 15 runs: 2 to 3 s each on 4 vCPUs, summing to 32 s.", "Our DFT code, r²SCAN single point, 5 runs (1 k-point): from 19 s (48 atoms) to 38 s (49 atoms, spin-polarised, charged cell) on 4 vCPUs (Intel Xeon), summing to 2.0 min.", "Our DFT code, r²SCAN single point with band energies (8 atoms, 162 k-points, bands at 16 k-points): 13 s on 4 vCPUs (Intel Xeon).", "Its runs, timed or not, include those on the perfect crystal, and any on an element, but not those behind its hull of competing phases."]}}